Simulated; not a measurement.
{"formula": "ZnRh5S8", "space_group": "F-43m", "property": "orbital make-up of the electronic states", "method": {"name": "r²SCAN, with Löwdin's projections of the states", "program": "our DFT code", "known_error": "In our tests on 61 crystals, our DFT code and VASP agreed within 0.05 eV on a centre and 1 point on a share nine times in ten, but another choice of orbitals often changes a share by 10 to 60% of itself, and typically moves a centre by 0.1 eV, or by 0.3 for an early metal's d and 0.7 for a metal's p."}, "notes": ["Our DFT code projects the states on free atoms' orbitals, made orthogonal by Löwdin's method, and our own script averages over energy, so counts and shares are approximate.", "A shell's centre is the mean energy of the middle 80% of its filled states, over all its element's atoms, and its marks are the means around their 10% and 90% points. Its count includes its share of the bonds, so a formally empty shell has one too.", "In our tests against measurement (in arXiv:1505.05245 and arXiv:2007.11150), r²SCAN put the d states of Zn and Cd 1.6 to 3.2 eV too high.", "Energies are from the valence-band top, and states are counted down to −12 eV, or −17 for Zn 3d and S 3p. A shell may have gaps between its marks, so its centre is a mean and needn't be a level. Weight in a distant band can pull a mark far out, and the centre too.", "The shares of the highest filled and the lowest empty state are means over any states that are degenerate with them. Those within 0.3 eV can differ, since a flatter band nearby can outweigh that state.", "The rest of the states lies in shells that aren't named, such as most elements' outer s, or in no orbital, as between the atoms. Most metals' empty p shells aren't projected on, so their neighbours' counts and shares take in part of that weight.", "The remaining notes are on the crystal's structure and ground state.", "r²SCAN can choose the wrong magnetic order, or give one to a crystal that really has none."], "caution": "The crystal's structure or ground state is in some doubt; see the notes after the results.", "values": {"filled_shells": {"Zn 3d": {"electrons_per_atom": 10.0, "centre_eV": -7.23, "lower_mark_eV": -7.5, "upper_mark_eV": -6.3}, "Rh 4d": {"electrons_per_atom": 7.8, "centre_eV": -2.82, "lower_mark_eV": -5.6, "upper_mark_eV": -0.9}, "S 3p": {"electrons_per_atom": 4.5, "centre_eV": -4.08, "lower_mark_eV": -6.4, "upper_mark_eV": -1.0}}, "shares_within_0.3_eV_of_the_valence_band_top_percent": {"S 3p": 51, "Rh 4d": 43, "the rest": 5}, "shares_within_0.3_eV_of_the_conduction_band_bottom_percent": {"Rh 4d": 58, "S 3p": 32, "the rest": 10}, "shares_of_the_highest_filled_state_percent": {"S 3p": 50, "Rh 4d": 45, "the rest": 4}, "shares_of_the_lowest_empty_state_percent": {"Rh 4d": 60, "S 3p": 24, "the rest": 16}, "other_spins_edge_below_the_valence_band_top_eV": 0.18, "other_spins_edge_above_the_conduction_band_bottom_eV": 0.74, "top_and_bottom_have_opposite_spins": true}, "structure": {"cell": {"a": 9.922}, "sites": [["Zn", "4a", 0, 0, 0], ["Rh", "4c", 0.25, 0.25, 0.25], ["Rh", "16e", 0.6245, 0.6245, 0.6245], ["S", "16e", 0.3863, 0.3863, 0.3863], ["S", "16e", 0.8634, 0.8634, 0.8634]], "relaxed_in": "r²SCAN", "starting_structure": "a calculated one from the Alexandria database"}, "ground_state": {"method": "r²SCAN", "program": "our DFT code", "energy_above_hull_meV_per_atom": 62, "magnetic_order": "ferromagnetic"}, "notes_on_the_results": {"notes": ["The remaining notes are on the crystal's structure and ground state.", "Calculated moments can open a gap as narrow as this crystal's in one that is really a metal, as r²SCAN's do in TaSe₂, though a real gap may also be wider.", "The ground state leaves out spin–orbit coupling, which is strong on Rh, and can change or remove the moments, and with them the order and any gap."]}, "run_times": {"this_property": ["Our DFT code, r²SCAN single point with density of states (14 atoms, 5×5×5 k-mesh, 10×10×10 k-mesh for the density of states, spin-polarised): 35 s on 16 vCPUs (Intel Xeon)."]}}